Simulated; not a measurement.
{"formula": "Zr2V3Mo", "space_group": "R-3m", "property": "electric field gradients and quadrupole couplings", "method": {"name": "r²SCAN", "program": "dft", "known_error": "In our tests on 74 crystals, none a known magnet or with a U, 83 quadrupole couplings lay typically 10% from the measured ones, but small ones can be far off, and in four salts with nearly degenerate d orbitals Fe's Mössbauer splittings were mostly 1.6 to 3 times too large."}, "notes": ["The gradients are for atoms at rest. Vzz is the tensor's principal value of largest size. A coupling is the size of eQVzz/h, for the isotope's tabulated quadrupole moment Q (Stone, IAEA, INDC(NDS)-0833, 2021)."], "caution": "Some of these results are doubtful; see the notes after them.", "values": {"sites": {"Zr": {"Vzz_1e21_V_per_m2": 5.42, "asymmetry": 0.06, "isotope": "91Zr", "quadrupole_coupling_size_MHz": 23.1, "highest_NQR_line_MHz": 6.92}, "V": {"Vzz_1e21_V_per_m2": 2.35, "asymmetry": 0.34, "Vzz_axis": "at 32° to its shortest bond (to Mo)", "isotope": "51V", "quadrupole_coupling_size_MHz": 2.96, "highest_NQR_line_MHz": 0.626}, "Mo": {"Vzz_1e21_V_per_m2": 13.2, "asymmetry": 0.01, "isotope": "95Mo", "quadrupole_coupling_size_MHz": 7.02, "highest_NQR_line_MHz": 2.1}}}, "structure": {"cell": {"a": 5.368, "c": 12.264}, "sites": [["Zr", "6c", 0, 0, 0.3743], ["V", "9d", 0.5, 0, 0.5], ["Mo", "3a", 0, 0, 0]], "relaxed_in": "r²SCAN", "starting_structure": "a calculated one from the Alexandria database"}, "ground_state": {"method": "r²SCAN", "program": "dft", "energy_above_hull_meV_per_atom": 15, "magnetic_order": "ferrimagnetic"}, "notes_on_the_results": {"notes": ["By Löwdin's projections, V's d orbitals hold 3.92 electrons, and dxy + dx²−y² − (dxz + dyz)/2 − dz² is +0.05, with z along the axis of Vzz. These counts move charge from anions to cations, so they compare only between sites with like neighbours, and to about 0.03 electron. A positive imbalance makes Vzz more positive, but uneven p orbitals, which aren't counted, often outweigh it.", "At Zr and Mo, a coarser mesh of k-points may change the gradient by up to a quarter, or by 0.04 × 10²¹ V/m² where it is small.", "The gradients are those of the magnetic state, whose order, uneven filling of the orbitals or slight distortion can give a site a gradient or an asymmetry that the structure's symmetry forbids. Where it makes a site's atoms differ, the largest is given. Vzz runs from +2.25 to +2.35 at V. An NQR line leaves out the hyperfine field of that order, which would split it.", "The remaining notes are on the crystal's structure and ground state.", "DFT often gives a metal weak moments that the real one lacks, so this one's may not be real."]}, "run_times": {"this_property": ["r²SCAN single point with electric field gradients, 2 runs (6 atoms, spin-polarised): 77 s (1,872 k-points) and 2.0 min (3,825 k-points) on 16 vCPUs (AMD EPYC).", "r²SCAN single point (6 atoms, 810 k-points, spin-polarised): 45 s on 16 vCPUs (AMD EPYC).", "Together these used 64 vCPU-minutes."]}}